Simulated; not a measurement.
{"formula": "BaIr4In2Sn4", "space_group": "I-42m", "property": "band gap", "method": {"name": "HSE06, without phonons or spin–orbit coupling, but for the values that name the coupling", "program": "dft", "known_error": "In our tests on nine compounds of Pd, Pt or Ir without moments, none an oxide, fluoride or chloride, HSE06 missed the measured gap by 0.3 eV on average, either way."}, "notes": ["In our tests on eight semiconductors of Ru or Ir, HSE06's gaps were 0.3 eV wider than measured on average, and r²SCAN's were the nearer in six.", "HSE06's band edges were sought on its k-mesh, at points where the ground state's bands lie at or near their edges, and where its own levels pointed to a narrower gap. So a place that symmetry doesn't fix is usually taken from those bands, and is only rough.", "The change that spin–orbit coupling makes to the gap is from HSE06 made self-consistent with it.", "Coordinates of k are in the reciprocal axes of the conventional cell."], "structure": {"cell": {"a": 7.13, "c": 9.623}, "sites": [["Ba", "2a", 0, 0, 0], ["Ir", "8i", 0.1635, 0.1635, 0.4125], ["In", "4c", 0, 0.5, 0], ["Sn", "8i", 0.1822, 0.1822, 0.698]], "relaxed_in": "r²SCAN", "starting_structure": "a calculated one, made by putting other elements into a structure from the Materials Project or the Crystallography Open Database and relaxing it with the learned potential PET-OMat"}, "values": {"band_gap_eV": 0.4, "gap_type": "indirect", "valence_top_at": "near k = (0.28, 0, 0.34)", "conduction_bottom_at": "Γ", "least_direct_gap_eV": 0.58, "least_direct_gap_at": "near k = (0.3, 0, 0.25)", "band_gap_with_spin_orbit_eV": 0.16, "least_direct_gap_with_spin_orbit_eV": 0.42}, "ground_state": {"method": "r²SCAN", "program": "dft", "energy_above_hull_meV_per_atom": 0, "band_gap_eV": 0.24, "band_gap_with_spin_orbit_eV": 0.0, "magnetic_order": "none"}, "notes_on_the_results": {"notes": ["The remaining notes are on the crystal's structure and ground state.", "Spin–orbit coupling takes the ground state's density of states at the Fermi level from 0.00 to 0.03 per eV per atom."]}, "run_times": {"this_property": ["HSE06 single point with band energies, 3 runs (11 atoms, 75 k-points): from 42 s (bands at 7 k-points) to 62 s (bands at 17 k-points) on 16 vCPUs (AMD EPYC), summing to 2.6 min.", "HSE06+SOC single point with band energies, 2 runs (11 atoms, 75 k-points): 4.1 min (bands at 2 k-points) and 4.6 min (bands at 3 k-points) on 32 vCPUs (AMD EPYC).", "Together these used 5.3 vCPU-hours."]}}